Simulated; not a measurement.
{"formula": "NbRhSb", "space_group": "F-43m", "property": "vacancy", "of": {"defect": "Sb vacancy", "charge": 0}, "method": {"name": "r²SCAN supercell, relaxed in a fixed cell", "program": "dft", "known_error": "In 25 pure metals the vacancy's energy was 0.3 eV from the measured one on average and up to 1.1 eV off; no alloy or metallic compound was checked, and of magnetic compounds only two oxides, whose O vacancies were 0.3 and 0.9 eV too high."}, "notes": ["The values leave out spin–orbit coupling.", "The remaining notes are on the crystal's structure and ground state.", "r²SCAN can give a metal moments that are too large, or that the real one lacks, and can choose the wrong order."], "caution": "The crystal's structure or ground state is in some doubt; see the notes after the results.", "structure": {"cell": {"a": 6.191}, "sites": [["Nb", "4a", 0, 0, 0], ["Rh", "4c", 0.25, 0.25, 0.25], ["Sb", "4b", 0.5, 0.5, 0.5]], "relaxed_in": "r²SCAN", "starting_structure": "a calculated one from the Materials Project"}, "values": {"formation_energy_with_its_atom_put_in_its_element_eV": null, "element_as": null, "change_of_net_moment_muB": null}, "ground_state": {"method": "r²SCAN", "program": "dft", "energy_above_hull_meV_per_atom": 160, "magnetic_order": "ferromagnetic"}, "notes_on_the_results": {"notes": ["Its energy isn't settled. It changes the moments of atoms over 5.1 Å away by up to 0.7 μB, so the supercell has left the crystal's magnetic state. In a supercell of 48 atoms that repeats every 10.7 Å, the calculation gave 0.41 eV for the vacancy, against rhombohedral Sb (space group R-3m). The vacancy is set against the supercell relaxed without it, which lies 0.06 eV under the undistorted crystal. The cell's net moment changed by −15.51 μB. A lone vacancy's energy in this crystal may be very different, so nothing here counts as a value. A learned potential (PET-OMat) gave DFT its first guess.", "The remaining notes are on the crystal's structure and ground state.", "Learned potentials relaxed some other structures of this formula and put them higher, and DFT didn't calculate them, so one may still be lower."]}, "run_times": {"this_property": ["The learned potential PET-OMat, relaxations of a supercell with a vacancy (47 atoms, 1 defect position): 21 s on 16 vCPUs (AMD EPYC).", "r²SCAN relaxation in a fixed cell, 4 runs (3×3×3 k-mesh, spin-polarised): from 93 s (47 atoms, 7 steps) to 7.2 min (47 atoms, 12 steps) on 16 vCPUs (Intel Xeon), summing to 21 min.", "r²SCAN single point, 3 runs: from 7 s (3 atoms, 432 k-points, spin-polarised) to 30 s (47 atoms, 3×3×3 k-mesh) on 4 vCPUs (Intel Xeon), summing to 55 s.", "r²SCAN single point, 2 runs (6×6×6 k-mesh): 5.4 min (47 atoms) and 6.5 min (48 atoms, spin-polarised) on 16 vCPUs (Intel Xeon).", "Together these used 9.0 vCPU-hours.", "Its runs, timed or not, include those on the perfect crystal, but not any shared ones behind its element's energy."]}}